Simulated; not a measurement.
{"material": "In₀.₅Al₀.₅P/Ge on Ge(110)", "family": "junctions between semiconductors of different families", "design": {"substrate": "Ge", "face": "110", "first": "In0.5Al0.5P", "second": "Ge"}, "junction": "In₀.₅Al₀.₅P/Ge on Ge(110)", "substrate": "Ge", "face": "110", "method": "VASP 6.6.1. Each layer is strained to the substrate's lattice and relaxed in r²SCAN+rVV10. Its band edges are HSE06's, plus the shift that spin–orbit coupling gives the valence edge in r²SCAN. A superlattice of the two, relaxed in r²SCAN, lines them up. An alloy's conduction edge is the centre of its lowest unfolded valley. In the first layer, high levels have a lower weight in that centre, which falls to nothing between 1.2 and 1.6 eV above the mean energy of the lower half of the valley's weight. In the first layer, the small cell gives only each valley's mean over its equivalent points, which is split as the same strain splits it in the parent crystals, by their HSE06 runs. A parent with no gap, or with no run under this sign of strain, takes a similar crystal's splitting. An alloy's valence edge comes from the centre of its cell's three top levels, split again by the standard three-band formula, with its parents' calculated splitting under this strain and the cell's own strength of spin–orbit coupling.", "check_against_measurements": {"summary": "Against 14 measured junctions between families, the barrier for holes missed by 0.38 eV on average and by up to 0.75. Ten have germanium or its tin alloy as one side, six of them from one laboratory, and all ten steps came out too large in size. Only two join a III–V to a II–VI, and both came out about 0.2 eV too small. The other two, with silicon and copper chloride, came out 0.6 eV too small, and silicon-rich layers were left out of these rules after that was seen. Ten were measured on (001), where the offset depends on the interface's make-up, and all were calculated on (110). Barriers for electrons missed by 0.34 on average, their changes were no better than predicting none, and the gaps weren't scored.", "properties": {"barrier for holes": {"bar": "missed, with values 0.38 eV off on average against a bar of 0.34, though its error in a change is 0.17 where predicting no change has 0.49", "least_change_taken_as_resolved": "0.65 eV"}}, "failed": {"barrier for electrons": "an error in a change of 0.34 eV, against a bar of 0.17 and 0.33 for predicting no change"}}, "limits": "The atoms are at rest and the interfaces abrupt. Each layer is taken as coherent and uniform, whether or not it could be grown so. This method's gaps are mostly too small, by up to about 0.3 eV in cubic III–V compounds, 0.5 in cubic II–VI ones and 0.9 in ZnO, so it can close a narrow gap that is really open. Real interfaces between families mix and dope each other, which is left out. Against the centre of the top levels in cells of 256 atoms, in r²SCAN without spin–orbit coupling, an alloy's valence edge was mostly within 0.04 eV, but up to 0.12 too low in alloys of very unlike anions, whose highest, partly localised level lay up to 0.18 above it. The small cell also mixes the valleys, so the conduction edge can lie 0.3 eV or more above the cell's lowest level, and is then uncertain by about 0.1. The check against measurements was made without the lower weight of high levels or the parents' splitting of the valleys, so it doesn't test those steps.", "definition": "A barrier is the step in energy that a carrier meets in passing from the first layer into the second, as the mean of the superlattice's two interfaces. For electrons it is the second layer's conduction edge less the first's, and for holes the first layer's valence edge less the second's.", "barriers_eV": {"HSE06": {"electrons": -0.189, "holes": -1.256}, "HSE06 with spin–orbit coupling": {"electrons": -0.189, "holes": -1.332}}, "alignment_as_calculated": "of type I, with both carriers in the second layer, though its smaller barrier is near enough to zero for the method's error to change the type", "first_layer": {"material": "In0.5Al0.5P", "cell": "one special quasirandom structure of 32 atoms", "unstrained_a_by_Vegards_law_A": 5.674, "mean_strain_in_plane_percent": -0.42, "strain_along_growth_axis_percent": 0.05, "mean_tensile_stress_in_plane_GPa": -0.5, "mean_bond_lengths_A": {"Al–P": 2.375, "In–P": 2.532}, "band_gap_eV": {"HSE06": 2.258, "HSE06 with spin–orbit coupling": 2.237}, "HSE06_valleys_above_conduction_edge_eV": {"X": [0.03, 0.03, 0.0], "Δ": [0.14, 0.14, 0.11], "Γ": [0.38], "L": [0.57, 0.57, 0.5, 0.5]}, "splitting_of_top_two_valence_bands_from_its_parents_under_this_strain_eV": 0.028, "small_cells_own_highest_level_above_the_valence_edge_eV": 0.026, "structure_before_relaxing": {"cell_A": [[7.99, 0.0, 0.0], [0.0, 11.3, 0.0], [0.0, 0.0, 8.045]], "symbols": ["In", "P", "In", "P", "Al", "P", "In", "P", "In", "P", "In", "P", "In", "P", "Al", "P", "Al", "P", "In", "P", "Al", "P", "Al", "P", "In", "P", "Al", "P", "Al", "P", "Al", "P"], "positions_A": [[0.0, 0.0, 1.006], [0.0, 1.412, 3.017], [1.998, 2.825, 3.017], [1.998, 4.238, 1.006], [0.0, 0.0, 5.028], [0.0, 1.412, 7.039], [1.998, 2.825, 7.039], [1.998, 4.238, 5.028], [0.0, 5.65, 1.006], [0.0, 7.062, 3.017], [1.998, 8.475, 3.017], [1.998, 9.888, 1.006], [0.0, 5.65, 5.028], [0.0, 7.062, 7.039], [1.998, 8.475, 7.039], [1.998, 9.888, 5.028], [3.995, 0.0, 1.006], [3.995, 1.412, 3.017], [5.993, 2.825, 3.017], [5.993, 4.238, 1.006], [3.995, 0.0, 5.028], [3.995, 1.412, 7.039], [5.993, 2.825, 7.039], [5.993, 4.238, 5.028], [3.995, 5.65, 1.006], [3.995, 7.062, 3.017], [5.993, 8.475, 3.017], [5.993, 9.888, 1.006], [3.995, 5.65, 5.028], [3.995, 7.062, 7.039], [5.993, 8.475, 7.039], [5.993, 9.888, 5.028]]}, "structure_after_relaxing": {"cell_A": [[7.99, 0.0, 0.0], [0.0, 11.3, 0.0], [0.0, 0.0, 8.029]], "symbols": ["In", "P", "In", "P", "Al", "P", "In", "P", "In", "P", "In", "P", "In", "P", "Al", "P", "Al", "P", "In", "P", "Al", "P", "Al", "P", "In", "P", "Al", "P", "Al", "P", "Al", "P"], "positions_A": [[-0.037, -0.051, 0.966], [0.001, 1.291, 3.117], [2.035, 2.772, 3.049], [1.996, 4.235, 1.006], [-0.033, -0.045, 5.05], [-0.107, 1.407, 6.909], [2.034, 2.773, 6.99], [2.103, 4.351, 5.019], [-0.038, 5.707, 0.966], [-0.106, 7.18, 3.009], [2.035, 8.534, 3.048], [2.104, 9.886, 0.896], [-0.037, 5.707, 5.053], [0.001, 7.293, 7.024], [2.031, 8.535, 6.993], [1.998, 9.998, 5.133], [4.028, -0.057, 0.971], [3.997, 1.179, 3.01], [5.957, 2.774, 3.048], [5.991, 4.12, 0.897], [4.027, -0.051, 5.048], [4.109, 1.294, 7.023], [5.96, 2.773, 6.994], [5.879, 4.235, 5.133], [4.03, 5.708, 0.967], [4.109, 7.064, 3.118], [5.96, 8.523, 3.043], [5.879, 9.773, 1.003], [4.027, 5.703, 5.05], [3.997, 7.176, 6.91], [5.962, 8.529, 6.994], [5.991, 9.885, 5.02]]}}, "second_layer": {"material": "Ge", "cell": "four atoms", "unstrained_a_by_Vegards_law_A": 5.65, "mean_strain_in_plane_percent": 0.0, "strain_along_growth_axis_percent": -0.0, "mean_tensile_stress_in_plane_GPa": -0.1, "mean_bond_lengths_A": {"Ge–Ge": 2.447}, "band_gap_eV": {"HSE06": 0.812, "HSE06 with spin–orbit coupling": 0.716}, "HSE06_valleys_above_conduction_edge_eV": {"L": [-0.0, -0.0, 0.0, 0.0], "Γ": [0.09], "Δ": [0.24, 0.24, 0.24], "X": [0.44, 0.44, 0.44]}, "r2SCAN_splitting_of_top_two_valence_bands_eV": 0.0, "structure_before_relaxing": {"cell_A": [[3.995, 0.0, 0.0], [0.0, 5.65, 0.0], [0.0, 0.0, 3.995]], "symbols": ["Ge", "Ge", "Ge", "Ge"], "positions_A": [[0.0, 0.0, 0.999], [0.0, 1.412, 2.996], [1.998, 2.825, 2.996], [1.998, 4.238, 0.999]]}, "structure_after_relaxing": {"cell_A": [[3.995, 0.0, 0.0], [0.0, 5.65, 0.0], [0.0, 0.0, 3.995]], "symbols": ["Ge", "Ge", "Ge", "Ge"], "positions_A": [[0.0, 0.0, 0.999], [0.0, 1.412, 2.996], [1.998, 2.825, 2.996], [1.998, 4.238, 0.999]]}}, "superlattice_before_relaxing": {"cell_A": [[7.99, 0.0, 0.0], [0.0, 11.3, 0.0], [0.0, 0.0, 32.038]], "symbols": ["In", "P", "In", "P", "Al", "P", "In", "P", "In", "P", "In", "P", "In", "P", "Al", "P", "Al", "P", "In", "P", "Al", "P", "Al", "P", "In", "P", "Al", "P", "Al", "P", "Al", "P", "In", "P", "In", "P", "Al", "P", "In", "P", "In", "P", "In", "P", "In", "P", "Al", "P", "Al", "P", "In", "P", "Al", "P", "Al", "P", "In", "P", "Al", "P", "Al", "P", "Al", "P", "Ge", "Ge", "Ge", "Ge", "Ge", "Ge", "Ge", "Ge", "Ge", "Ge", "Ge", "Ge", "Ge", "Ge", "Ge", "Ge", "Ge", "Ge", "Ge", "Ge", "Ge", "Ge", "Ge", "Ge", "Ge", "Ge", "Ge", "Ge", "Ge", "Ge", "Ge", "Ge", "Ge", "Ge", "Ge", "Ge", "Ge", "Ge", "Ge", "Ge", "Ge", "Ge", "Ge", "Ge", "Ge", "Ge", "Ge", "Ge", "Ge", "Ge", "Ge", "Ge", "Ge", "Ge", "Ge", "Ge", "Ge", "Ge", "Ge", "Ge", "Ge", "Ge", "Ge", "Ge"], "positions_A": [[7.953, 11.249, 0.966], [0.001, 1.291, 3.117], [2.035, 2.772, 3.049], [1.996, 4.235, 1.006], [7.958, 11.255, 5.05], [7.884, 1.407, 6.909], [2.034, 2.773, 6.99], [2.103, 4.351, 5.019], [7.952, 5.707, 0.966], [7.885, 7.18, 3.009], [2.035, 8.534, 3.048], [2.104, 9.886, 0.896], [7.953, 5.707, 5.053], [0.001, 7.293, 7.024], [2.031, 8.535, 6.993], [1.998, 9.998, 5.133], [4.028, 11.243, 0.971], [3.997, 1.179, 3.01], [5.957, 2.774, 3.048], [5.991, 4.12, 0.897], [4.027, 11.249, 5.048], [4.109, 1.294, 7.023], [5.96, 2.773, 6.994], [5.879, 4.235, 5.133], [4.03, 5.708, 0.967], [4.109, 7.064, 3.118], [5.96, 8.523, 3.043], [5.879, 9.773, 1.003], [4.027, 5.703, 5.05], [3.997, 7.176, 6.91], [5.962, 8.529, 6.994], [5.991, 9.885, 5.02], [7.953, 11.249, 8.994], [0.001, 1.291, 11.146], [2.035, 2.772, 11.077], [1.996, 4.235, 9.034], [7.958, 11.255, 13.078], [7.884, 1.407, 14.938], [2.034, 2.773, 15.019], [2.103, 4.351, 13.048], [7.952, 5.707, 8.995], [7.885, 7.18, 11.038], [2.035, 8.534, 11.076], [2.104, 9.886, 8.924], [7.953, 5.707, 13.082], [0.001, 7.293, 15.052], [2.031, 8.535, 15.022], [1.998, 9.998, 13.162], [4.028, 11.243, 9.0], [3.997, 1.179, 11.038], [5.957, 2.774, 11.076], [5.991, 4.12, 8.926], [4.027, 11.249, 13.077], [4.109, 1.294, 15.052], [5.96, 2.773, 15.023], [5.879, 4.235, 13.162], [4.03, 5.708, 8.996], [4.109, 7.064, 11.147], [5.96, 8.523, 11.071], [5.879, 9.773, 9.032], [4.027, 5.703, 13.078], [3.997, 7.176, 14.939], [5.962, 8.529, 15.023], [5.991, 9.885, 13.048], [7.99, 0.0, 17.056], [7.99, 1.412, 19.054], [1.998, 2.825, 19.054], [1.998, 4.238, 17.056], [7.99, 0.0, 21.051], [7.99, 1.412, 23.049], [1.998, 2.825, 23.049], [1.998, 4.238, 21.051], [7.99, 0.0, 25.046], [7.99, 1.412, 27.044], [1.998, 2.825, 27.044], [1.998, 4.238, 25.046], [7.99, 0.0, 29.041], [7.99, 1.412, 31.039], [1.998, 2.825, 31.039], [1.998, 4.238, 29.041], [7.99, 5.65, 17.056], [7.99, 7.062, 19.054], [1.998, 8.475, 19.054], [1.998, 9.888, 17.056], [7.99, 5.65, 21.051], [7.99, 7.062, 23.049], [1.998, 8.475, 23.049], [1.998, 9.888, 21.051], [7.99, 5.65, 25.046], [7.99, 7.062, 27.044], [1.998, 8.475, 27.044], [1.998, 9.888, 25.046], [7.99, 5.65, 29.041], [7.99, 7.062, 31.039], [1.998, 8.475, 31.039], [1.998, 9.888, 29.041], [3.995, 0.0, 17.056], [3.995, 1.412, 19.054], [5.993, 2.825, 19.054], [5.993, 4.238, 17.056], [3.995, 0.0, 21.051], [3.995, 1.412, 23.049], [5.993, 2.825, 23.049], [5.993, 4.238, 21.051], [3.995, 0.0, 25.046], [3.995, 1.412, 27.044], [5.993, 2.825, 27.044], [5.993, 4.238, 25.046], [3.995, 0.0, 29.041], [3.995, 1.412, 31.039], [5.993, 2.825, 31.039], [5.993, 4.238, 29.041], [3.995, 5.65, 17.056], [3.995, 7.062, 19.054], [5.993, 8.475, 19.054], [5.993, 9.888, 17.056], [3.995, 5.65, 21.051], [3.995, 7.062, 23.049], [5.993, 8.475, 23.049], [5.993, 9.888, 21.051], [3.995, 5.65, 25.046], [3.995, 7.062, 27.044], [5.993, 8.475, 27.044], [5.993, 9.888, 25.046], [3.995, 5.65, 29.041], [3.995, 7.062, 31.039], [5.993, 8.475, 31.039], [5.993, 9.888, 29.041]]}, "superlattice_after_relaxing": {"cell_A": [[7.99, 0.0, 0.0], [0.0, 11.3, 0.0], [0.0, 0.0, 32.038]], "symbols": ["In", "P", "In", "P", "Al", "P", "In", "P", "In", "P", "In", "P", "In", "P", "Al", "P", "Al", "P", "In", "P", "Al", "P", "Al", "P", "In", "P", "Al", "P", "Al", "P", "Al", "P", "In", "P", "In", "P", "Al", "P", "In", "P", "In", "P", "In", "P", "In", "P", "Al", "P", "Al", "P", "In", "P", "Al", "P", "Al", "P", "In", "P", "Al", "P", "Al", "P", "Al", "P", "Ge", "Ge", "Ge", "Ge", "Ge", "Ge", "Ge", "Ge", "Ge", "Ge", "Ge", "Ge", "Ge", "Ge", "Ge", "Ge", "Ge", "Ge", "Ge", "Ge", "Ge", "Ge", "Ge", "Ge", "Ge", "Ge", "Ge", "Ge", "Ge", "Ge", "Ge", "Ge", "Ge", "Ge", "Ge", "Ge", "Ge", "Ge", "Ge", "Ge", "Ge", "Ge", "Ge", "Ge", "Ge", "Ge", "Ge", "Ge", "Ge", "Ge", "Ge", "Ge", "Ge", "Ge", "Ge", "Ge", "Ge", "Ge", "Ge", "Ge", "Ge", "Ge", "Ge", "Ge"], "positions_A": [[7.961, 11.222, 1.003], [0.002, 1.159, 3.208], [2.034, 2.624, 3.04], [2.0, 4.079, 0.97], [7.958, 11.11, 5.117], [7.883, 1.271, 6.965], [2.033, 2.64, 6.984], [2.103, 4.219, 5.007], [7.975, 5.604, 0.963], [7.889, 7.039, 3.04], [2.032, 8.392, 3.074], [2.086, 9.805, 0.943], [7.95, 5.57, 5.085], [-0.0, 7.148, 7.063], [2.027, 8.392, 7.022], [1.996, 9.853, 5.166], [4.015, 11.166, 1.035], [3.994, 1.035, 3.094], [5.957, 2.623, 3.085], [5.991, 4.047, 0.978], [4.026, 11.099, 5.112], [4.108, 1.163, 7.062], [5.961, 2.638, 7.017], [5.875, 4.102, 5.159], [4.012, 5.614, 1.008], [4.107, 6.934, 3.178], [5.966, 8.38, 3.069], [5.897, 9.719, 1.063], [4.025, 5.572, 5.098], [3.995, 7.036, 6.962], [5.963, 8.384, 7.018], [5.993, 9.741, 5.049], [7.954, 11.115, 9.049], [0.001, 1.155, 11.207], [2.037, 2.632, 11.078], [1.995, 4.095, 9.036], [7.961, 11.109, 13.134], [7.896, 1.284, 15.004], [2.012, 2.738, 15.067], [2.102, 4.226, 13.026], [7.953, 5.568, 9.037], [7.884, 7.05, 11.079], [2.036, 8.398, 11.084], [2.102, 9.752, 8.943], [7.957, 5.566, 13.119], [-0.001, 7.117, 15.136], [2.018, 8.41, 15.056], [1.997, 9.844, 13.177], [4.026, 11.104, 9.025], [3.995, 1.035, 11.06], [5.955, 2.632, 11.079], [5.989, 3.986, 8.944], [4.023, 11.103, 13.092], [4.088, 1.255, 14.996], [5.975, 2.698, 15.036], [5.884, 4.104, 13.145], [4.027, 5.57, 9.047], [4.112, 6.937, 11.196], [5.962, 8.391, 11.069], [5.879, 9.64, 9.042], [4.026, 5.565, 13.121], [3.998, 7.03, 15.02], [5.974, 8.412, 15.014], [5.993, 9.741, 13.037], [7.972, 0.048, 17.023], [7.986, 1.554, 18.978], [1.995, 2.976, 19.054], [1.995, 4.377, 17.068], [7.993, 0.144, 20.989], [7.991, 1.551, 22.997], [1.999, 2.961, 23.051], [1.997, 4.367, 21.058], [7.99, 0.139, 24.996], [7.99, 1.555, 26.988], [1.996, 2.97, 27.04], [1.998, 4.382, 25.04], [7.992, 0.15, 28.982], [7.986, 1.515, 30.991], [2.026, 2.873, 31.002], [2.005, 4.375, 29.05], [7.964, 5.755, 17.067], [7.984, 7.21, 19.035], [1.997, 8.624, 19.029], [2.005, 9.95, 16.981], [7.993, 5.784, 21.021], [7.99, 7.208, 23.009], [2.0, 8.62, 23.028], [1.999, 10.027, 21.028], [7.99, 5.792, 25.0], [7.991, 7.193, 26.998], [1.996, 8.611, 27.029], [1.998, 10.027, 25.031], [7.993, 5.795, 28.997], [7.993, 7.204, 30.979], [2.017, 8.582, 30.975], [2.004, 10.05, 29.015], [4.012, 0.053, 17.035], [4.0, 1.565, 18.984], [5.996, 2.984, 19.022], [5.994, 4.284, 16.955], [3.993, 0.147, 20.995], [3.995, 1.547, 23.011], [5.992, 2.962, 23.03], [5.994, 4.373, 21.033], [3.997, 0.141, 25.02], [3.997, 1.561, 27.017], [5.996, 2.971, 27.035], [5.993, 4.378, 25.028], [3.995, 0.162, 29.021], [4.004, 1.423, 31.113], [5.968, 2.876, 30.989], [5.987, 4.384, 29.043], [4.02, 5.75, 17.027], [4.001, 7.211, 19.004], [5.993, 8.624, 19.047], [5.984, 9.916, 16.982], [3.993, 5.783, 20.997], [3.996, 7.204, 22.994], [5.991, 8.621, 23.034], [5.992, 10.037, 21.036], [3.997, 5.793, 24.992], [3.996, 7.203, 26.987], [5.996, 8.611, 27.053], [5.993, 10.024, 25.044], [3.994, 5.794, 28.976], [3.996, 7.168, 30.975], [5.977, 8.58, 31.019], [5.988, 10.052, 29.047]]}, "run_times": ["r²SCAN+rVV10 relaxation of a strained layer in VASP, 2 runs (4 to 32 atoms): 65 to 1,144 s each on 16 vCPUs (AMD EPYC, Intel Xeon).", "r²SCAN and HSE06 levels of a strained layer in VASP, 2 runs (4 to 32 atoms): 246 to 879 s each on 16 vCPUs (Intel Xeon).", "r²SCAN levels of a strained layer, without and with spin–orbit coupling, in VASP, 2 runs (4 to 32 atoms): 62 to 493 s each on 16 vCPUs (AMD EPYC, Intel Xeon).", "r²SCAN relaxation of the superlattice in VASP (128 atoms): 2,299 s on 60 vCPUs (AMD EPYC)."]}